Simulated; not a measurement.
{"formula": "Ti4ZnSi7", "space_group": "I-4m2", "property": "electric field gradients and quadrupole couplings", "method": {"name": "r²SCAN", "program": "dft", "known_error": "In our tests on 74 crystals, 83 quadrupole couplings of various elements lay typically 10% from the measured ones, and within 25% four times in five, though small ones can be far off."}, "notes": ["The gradients are for atoms at rest. Vzz is the tensor's principal value of largest size. A coupling is the size of eQVzz/h, for the isotope's tabulated quadrupole moment Q (Stone, IAEA, INDC(NDS)-0833, 2021). A site's number counts its element's sites in the structure's order."], "caution": "Some of these results are doubtful; see the notes after them.", "values": {"sites": {"Ti1": {"Vzz_1e21_V_per_m2": -1.27, "asymmetry": 0.46, "isotope": "49Ti", "quadrupole_coupling_size_MHz": 7.57, "highest_NQR_line_MHz": 1.59}, "Ti2": {"Vzz_1e21_V_per_m2": 0.69, "asymmetry": 0.87, "isotope": "49Ti", "quadrupole_coupling_size_MHz": 4.1, "highest_NQR_line_MHz": 0.807}, "Zn": {"Vzz_1e21_V_per_m2": -0.86, "asymmetry": 0.0, "Vzz_axis": "along c", "isotope": "67Zn", "quadrupole_coupling_size_MHz": 2.52, "highest_NQR_line_MHz": 0.757}, "Si1": {"Vzz_1e21_V_per_m2": -0.32, "asymmetry": 0.0}, "Si2": {"Vzz_1e21_V_per_m2": -2.69, "asymmetry": 0.0}, "Si3": {"Vzz_1e21_V_per_m2": -2.56, "asymmetry": 0.0}, "Si4": {"Vzz_1e21_V_per_m2": 3.25, "asymmetry": 0.61}, "Si5": {"Vzz_1e21_V_per_m2": 4.99, "asymmetry": 0.36}}}, "structure": {"cell": {"a": 3.555, "c": 27.226}, "sites": [["Ti", "4e", 0, 0, 0.1772], ["Ti", "4f", 0, 0.5, 0.0769], ["Zn", "2a", 0, 0, 0], ["Si", "2b", 0, 0, 0.5], ["Si", "2c", 0, 0.5, 0.25], ["Si", "2d", 0, 0.5, 0.75], ["Si", "4e", 0, 0, 0.3481], ["Si", "4f", 0, 0.5, 0.5917]], "relaxed_in": "r²SCAN", "starting_structure": "a calculated one, made by putting other elements into a structure from the Materials Project or the Crystallography Open Database and relaxing it with the learned potential PET-OMat"}, "ground_state": {"method": "r²SCAN", "program": "dft", "energy_above_hull_meV_per_atom": 33, "magnetic_order": "none"}, "notes_on_the_results": {"notes": ["At Ti1, Ti2, Si1, Si2, Si3, Si4 and Si5, a coarser mesh of k-points may change the gradient by up to a quarter, or by 0.04 × 10²¹ V/m² where it is small.", "Where the asymmetry is near 1, Vzz's sign and axis say little."]}, "run_times": {"this_property": ["r²SCAN single point with electric field gradients (12 atoms, 1,323 k-points): 17 s on 16 vCPUs (AMD EPYC).", "r²SCAN single point with electric field gradients (12 atoms, 512 k-points): 26 s on 4 vCPUs (AMD EPYC).", "Together these used 6.3 vCPU-minutes."]}}